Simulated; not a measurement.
{"formula": "NaCe2Se4", "space_group": "I-42d", "property": "altermagnetism and spin splitting", "method": {"name": "r²SCAN", "program": "dft", "known_error": "Its classing of a given order agreed with a second analysis for all 137 antiferromagnets in our tests, so it is as sure as the calculated order and structure."}, "notes": ["The remaining notes are on the crystal's structure and ground state.", "r²SCAN leaves the 4f electron of trivalent Ce at the Fermi level, which can make an insulator a metal. A partly filled 4f shell has several states in r²SCAN, and a calculation can end in one that is up to 0.1 eV per atom above the lowest.", "r²SCAN can give a metal moments that are too large, or that the real one lacks, and can choose the wrong order."], "caution": "The crystal's structure or ground state is in some doubt; see the notes after the results.", "structure": {"cell": {"a": 8.828, "c": 8.971}, "sites": [["Na", "4a", 0, 0, 0], ["Ce", "8d", 0.3673, 0.25, 0.125], ["Se", "16e", 0.0746, 0.1778, 0.3117]], "relaxed_in": "r²SCAN", "starting_structure": "a calculated one from the Alexandria database"}, "values": {"is_altermagnet": false, "largest_spin_moment_within_a_sphere_μB": 0.74, "best_other_order_less_best_altermagnet_meV_per_magnetic_atom": -16}, "ground_state": {"method": "r²SCAN", "program": "dft", "energy_above_hull_meV_per_atom": 46, "magnetic_order": "antiferromagnetic"}, "notes_on_the_results": {"notes": ["In the calculated order, spins are opposed in half of the Ce–Ce pairs at 4.19 Å and in none at 4.94 Å. The real crystal's pattern can be another.", "It isn't an altermagnet, since a translation takes one spin's atoms to the other's, which makes the two spins' bands the same at every k-point. Of the orders that were searched, the best altermagnet lies 16 meV per Ce higher. That compares the best order of each sort on the structure and k-points of the search's rougher runs, and so leaves out what each gains by relaxing.", "The remaining notes are on the crystal's structure and ground state.", "In its magnetic order, a distortion strains the crystal by up to 0.3% and shifts atoms by up to 0.01 Å, which is averaged out in the structure that is given."]}}